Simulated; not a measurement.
{"formula": "Li4Sc3AlSe8", "space_group": "R-3m", "property": "effective masses", "method": {"name": "r²SCAN without spin–orbit coupling or phonons, as the bare bands' conductivity masses, averaged over each edge's carriers at 300 K", "program": "The DFT code and BoltzTraP2 26.3.1", "known_error": "In our tests against HSE06 with spin–orbit coupling, r²SCAN's mean masses were 8% off for the electrons of 12 semiconductors and 13% off for the holes of nine, which were mostly too light."}, "notes": ["A carrier's mass is the harmonic mean over directions.", "The distance to the next band is the least at one k-point, among the states within 0.1 eV of the edge.", "Spin–orbit coupling splits a degenerate valence top, and can make the holes' density-of-states mass lighter.", "The calculated cell is nearly 4 copies of a smaller one. That folds the bands, so the next band can be the same one, brought from another wavevector.", "The remaining notes are on the crystal's structure and ground state.", "The gap in r²SCAN is typically 20 to 30% too narrow, by our tests."], "structure": {"cell": {"a": 7.648, "c": 19.156}, "sites": [["Li", "3a", 0, 0, 0], ["Li", "9e", 0.5, 0, 0], ["Sc", "9d", 0.5, 0, 0.5], ["Al", "3b", 0, 0, 0.5], ["Se", "6c", 0, 0, 0.2472], ["Se", "18h", 0.1607, 0.8393, 0.5786]], "relaxed_in": "r²SCAN", "starting_structure": "a calculated one from the Alexandria database"}, "values": {"electron_mass_mₑ": 0.43, "electron_masses_by_direction_mₑ": {"in the ab plane": 0.3, "along c": 5.8}, "electron_density_of_states_mass_mₑ": 0.67, "effective_density_of_conduction_states_at_300_K_per_cm3": 1.4e+19, "distance_to_the_next_conduction_band_eV": 0.4, "hole_mass_mₑ": 0.57, "hole_masses_by_direction_mₑ": {"in the ab plane": 0.4, "along c": 3.8}, "hole_density_of_states_mass_mₑ": 1.6, "effective_density_of_valence_states_at_300_K_per_cm3": 5.2e+19, "distance_to_the_next_valence_band_eV": 0.0}, "ground_state": {"method": "r²SCAN", "program": "dft", "energy_above_hull_meV_per_atom": 41, "magnetic_order": "none"}, "notes_on_the_results": {"notes": ["Two bands meet at the valence top, to within 5 meV."]}, "run_times": {"this_property": ["r²SCAN single point with band energies, 2 runs (16 atoms, 3×3×3 k-mesh): 13 s (bands at 1 k-point) and 26 s (bands at 28 k-points) on 4 vCPUs (Intel Xeon).", "r²SCAN single point with band energies, 5 runs (16 atoms, 3×3×3 k-mesh): from 6 s (bands at 101 k-points) to 29 s (bands at 320 k-points) on 16 vCPUs, summing to 1.8 min.", "BoltzTraP2, band interpolation and Boltzmann transport (16 atoms, 6 bands, 531 irreducible k-points): 16 s on 4 vCPUs (AMD EPYC).", "Together these used 33 vCPU-minutes."]}}